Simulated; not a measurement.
{"formula": "Y4UP5", "space_group": "Immm", "property": "magnetic ground state among collinear orders", "method": {"name": "r²SCAN", "program": "dft", "known_error": "On compounds of Ce, Yb and the actinides in our tests, it told rightly whether a magnet has a net moment or is an antiferromagnet in 29 of 41, and gave moments to 30 of 43 that have no magnetic order. Its competing phases and elements may have used any of our builds. Put on one zero, their energies agreed within 0.13 meV per atom in nine of ten, but about one magnetic run in fifty ended in another state."}, "notes": ["The moments are spins alone, and a site's is that within a sphere whose radius is about 0.4 of its atom's shortest bond.", "A label such as P1 counts that element's sites, in the structure's order.", "The values with spin–orbit coupling rest on a further run, with no atom moved and the spins started along c. All the others leave it out. A small change in an actinide's spin doesn't show that the coupling matters little.", "A partly filled 5f shell has several states in r²SCAN, and a calculation can end in one that is up to 0.1 eV per atom above the lowest, with another gap and another ranking of the magnetic orders. In our tests, r²SCAN's volumes for metals with moments on uranium ran from 4% too small to 7% too large.", "The moments on uranium are the spins alone, without the orbital moment, which opposes the spin and is usually as large or larger. The real moments on uranium, and their order, may be quite different, and in many such metals they vanish.", "DFT can miss strong correlation in the 5f bands of uranium, so the real states at the Fermi level may be quite different.", "r²SCAN can give a metal moments that are too large, or that the real one lacks, and can choose the wrong order."], "caution": "Some of these results are doubtful; see the notes after them.", "values": {"magnetic_order": "antiferromagnetic", "kind_of_order_is_decided_in_this_method": true, "net_moment_μB_per_formula_unit": 0.0, "site_moments_μB": {"U": [2.12, -2.12], "P1": [0.05, -0.05], "P2": [0.05, -0.05]}, "with_spin_orbit": {"sizes_of_spin_moments_μB": {"U": 1.97}}, "without_it_on_the_same_k_points": {"sizes_of_spin_moments_μB": {"U": 2.14}}, "list_of_orders": [{"order": "the ground state's order (spins opposed in none of the U–U pairs at 4.01 Å, none at 5.68 Å and all at 10.65 Å)", "energy_meV_per_magnetic_atom": -13.1}, {"order": "parallel spins", "energy_meV_per_magnetic_atom": 0}, {"order": "spins opposed in all of the U–U pairs at 4.01 Å, none at 5.68 Å and half at 10.65 Å", "energy_meV_per_magnetic_atom": 46}, {"order": "spins opposed in none of the U–U pairs at 4.01 Å, all at 5.68 Å and half at 10.65 Å", "energy_meV_per_magnetic_atom": 70}]}, "structure": {"cell": {"a": 4.005, "b": 5.678, "c": 20.128}, "sites": [["Y", "4i", 0, 0, 0.2014], ["Y", "4i", 0, 0, 0.399], ["U", "2a", 0, 0, 0], ["P", "2d", 0.5, 0, 0.5], ["P", "4j", 0.5, 0, 0.0989], ["P", "4j", 0.5, 0, 0.2999]], "relaxed_in": "r²SCAN", "starting_structure": "a calculated one from the Alexandria database"}, "ground_state": {"method": "r²SCAN", "program": "dft", "energy_above_hull_meV_per_atom": 2}, "notes_on_the_results": {"notes": ["By their coarse meshes of k-points, the list's energies can be several meV off.", "Spins are parallel out to 9.82 Å, and opposed in all of the U–U pairs at 10.65 Å and in none at 11.36 Å. The spins form alternating (001) layers, 10.1 Å apart.", "This is the lowest state found from six collinear starts. The list's distances and energies, per U, are from rougher runs with fewer k-points, on the structure relaxed from parallel spins. With the full k-points, and relaxed only where that promised a gain, this state lies 7.0 meV per U below parallel spins. Relaxing this order promised next to no gain, so its structure is the one to which the parallel start relaxed. The list leaves out further states, from +109 up."]}}